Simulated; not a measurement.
{"series": "Cl in place of Al at the grain boundaries of Al3Sc (L12)", "what_changes": "the boundary", "about": "These values are gathered from the members' own records, and the series may have further members that aren't given here. A pair of members is compared in the methods that have both. The methods disagree on it if two put it in opposite orders, each by more than any stated margin, and it's otherwise too close to tell if one is within that margin. Signs are counted likewise. A percentage is null where the mean size is within the margin. Agreement between methods doesn't show that they're right.", "quantities": [{"quantity": "segregation energy, in eV: the guest's lowest form at the boundary less its lowest in the bulk, so negative where it's bound", "methods_and_checks": ["r²SCAN relaxations, from a learned potential's search, with the other methods as single points on those structures, scaled to their own lattices. They're at 0 K, with one guest in a small periodic cell. A guest is kept to its named sort of site, in the bulk too, though it may prefer another. In our tests on 6 cases in conducting compounds, twice the area moved the lowest segregation energy by 0.03 eV on average (3% of the mean size, and at most 0.05 eV), and the change in the work of separation by 0.02 eV on average (2% of the mean size, and at most 0.03 eV). Harder searches on other potentials found a form over 0.05 eV lower, in the bulk or at the boundary, in 1 of 20 random cases, and on the faces in 1 of 20. The wider cells were of NiAl, RuAl and TiN, the searches were in those, ZrN and TaN, and neither had a silicide or an antisite. Too few measurements could be compared to pass or fail our segregation energies in conducting compounds. Against the only one, a loosely measured free energy in NiAl, r²SCAN bound the guest too strongly, by 438% of the measured size."], "members": [{"member": "Σ11 (113)[1-10] symmetric tilt boundary", "r²SCAN": -1.53, "PBEsol": -1.31, "RPBE": -1.28}, {"member": "Σ5 (210)[001] symmetric tilt boundary", "r²SCAN": -1.52, "PBEsol": -1.29, "RPBE": -1.27}, {"member": "Σ3 (112)[1-10] symmetric tilt boundary", "r²SCAN": -1.52, "PBEsol": -1.27, "RPBE": -1.22}, {"member": "Σ5 (310)[001] symmetric tilt boundary", "r²SCAN": -2.08, "PBEsol": -1.9, "RPBE": -1.76}], "agreement": {"margin": 0.05, "all methods": {"on_each_member's_sign": {"agree": 4, "disagree": 0}, "on_each_pair's_order": {"agree": 3, "disagree": 0, "too_close_to_tell": 3}}, "PBEsol against r²SCAN": {"on_each_member's_sign": {"agree": 4, "disagree": 0}, "on_each_pair's_order": {"agree": 3, "disagree": 0, "too_close_to_tell": 3}, "mean_difference": 0.22, "mean_absolute_difference_as_percent_of_the_mean_size": 13.2, "mean_absolute_difference_in_changes_between_members_as_percent_of_their_mean_size": 13.0}, "RPBE against r²SCAN": {"on_each_member's_sign": {"agree": 4, "disagree": 0}, "on_each_pair's_order": {"agree": 3, "disagree": 0, "too_close_to_tell": 3}, "mean_difference": 0.28, "mean_absolute_difference_as_percent_of_the_mean_size": 16.8, "mean_absolute_difference_in_changes_between_members_as_percent_of_their_mean_size": 15.4}}}, {"quantity": "change in the ideal work of separation, in eV for each guest, when the boundary is parted into two free faces, with the guest in its lowest form on or just under either face", "methods_and_checks": ["r²SCAN relaxations, from a learned potential's search, with the other methods as single points on those structures, scaled to their own lattices. They're at 0 K, with one guest in a small periodic cell. A guest is kept to its named sort of site, in the bulk too, though it may prefer another. In our tests on 6 cases in conducting compounds, twice the area moved the lowest segregation energy by 0.03 eV on average (3% of the mean size, and at most 0.05 eV), and the change in the work of separation by 0.02 eV on average (2% of the mean size, and at most 0.03 eV). Harder searches on other potentials found a form over 0.05 eV lower, in the bulk or at the boundary, in 1 of 20 random cases, and on the faces in 1 of 20. The wider cells were of NiAl, RuAl and TiN, the searches were in those, ZrN and TaN, and neither had a silicide or an antisite. Too few measurements could be compared to pass or fail our changes to cohesion in conducting compounds. r²SCAN had the right sign for 0 of 2 guests that mechanical tests find to strengthen NiAl's boundaries, or for 2 of 2 with the guest left where the cut finds it. No other compound was checked."], "members": [{"member": "Σ11 (113)[1-10] symmetric tilt boundary", "r²SCAN": -2.49, "PBEsol": -2.17, "RPBE": -2.39}, {"member": "Σ5 (210)[001] symmetric tilt boundary", "r²SCAN": -3.02, "PBEsol": -2.74, "RPBE": -2.92}, {"member": "Σ3 (112)[1-10] symmetric tilt boundary", "note": "A form that counts on the faces moves three or more of the host's atoms by over 0.6 Å in this narrow cell, so its energy may depend on the coverage. In r²SCAN, on the faces, the cell without the guest is magnetic, which may be an artefact. ", "r²SCAN": -3.14, "PBEsol": -2.89, "RPBE": -2.98}, {"member": "Σ5 (310)[001] symmetric tilt boundary", "r²SCAN": -2.66, "PBEsol": -2.26, "RPBE": -2.61}], "agreement": {"margin": 0.05, "all methods": {"on_each_member's_sign": {"agree": 4, "disagree": 0}, "on_each_pair's_order": {"agree": 6, "disagree": 0}}, "PBEsol against r²SCAN": {"on_each_member's_sign": {"agree": 4, "disagree": 0}, "on_each_pair's_order": {"agree": 6, "disagree": 0}, "mean_difference": 0.313, "mean_absolute_difference_as_percent_of_the_mean_size": 11.1, "mean_absolute_difference_in_changes_between_members_as_percent_of_their_mean_size": 21.2}, "RPBE against r²SCAN": {"on_each_member's_sign": {"agree": 4, "disagree": 0}, "on_each_pair's_order": {"agree": 6, "disagree": 0}, "mean_difference": 0.103, "mean_absolute_difference_as_percent_of_the_mean_size": 3.6, "mean_absolute_difference_in_changes_between_members_as_percent_of_their_mean_size": 14.3}}}]}